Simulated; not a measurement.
{"formula": "BaOs2P2", "space_group": "I4/mmm", "property": "orbital make-up of the electronic states", "method": {"name": "r²SCAN, with Löwdin's projections of the states", "program": "our DFT code", "known_error": "In our tests on 61 crystals, our DFT code and VASP agreed within 0.05 eV on a centre and 1 point on a share nine times in ten, but another choice of orbitals often changes a share by 10 to 60% of itself, and typically moves a centre by 0.1 eV, or by 0.3 for an early metal's d and 0.7 for a metal's p."}, "notes": ["Our DFT code projects the states on free atoms' orbitals, made orthogonal by Löwdin's method, and our own script averages over energy, so counts and shares are approximate.", "A shell's centre is the mean energy of the middle 80% of its filled states, over all its element's atoms, and its marks are the means around their 10% and 90% points. Its count includes its share of the bonds, so a formally empty shell has one too.", "Energies are from the Fermi level, and states are counted down to −12 eV, or −17 for Ba 5p and P 3p. A shell may have gaps between its marks, so its centre is a mean and needn't be a level. Weight in a distant band can pull a mark far out, and the centre too.", "Densities of states are of both spins, and are converged to about 5%, except beside narrow peaks and in dips. Those at the Fermi level are averaged over about 0.1 eV, so beside a steep edge they take in its tail.", "The rest of the states lies in shells that aren't named, such as most elements' outer s, or in no orbital, as between the atoms. Most metals' empty p shells aren't projected on, so their neighbours' counts and shares take in part of that weight.", "The empty d shell of Ba is projected on for the shares, and not for the counts.", "The d shell of Ba is wide enough to take in part of the neighbours' states, so its weight at the Fermi level can be too high.", "These states are calculated without spin–orbit coupling, which would split Ba 5p and Os 5d."], "structure": {"cell": {"a": 4.052, "c": 12.276}, "sites": [["Ba", "2a", 0, 0, 0], ["Os", "4d", 0, 0.5, 0.25], ["P", "4e", 0, 0, 0.3435]], "relaxed_in": "r²SCAN", "starting_structure": "a calculated one from the Materials Project"}, "values": {"filled_shells": {"Ba 5p": {"electrons_per_atom": 6.0, "centre_eV": -14.0, "lower_mark_eV": -14.4, "upper_mark_eV": -13.1}, "Os 5d": {"electrons_per_atom": 7.3, "centre_eV": -3.08, "lower_mark_eV": -6.4, "upper_mark_eV": -0.8}, "P 3p": {"electrons_per_atom": 3.7, "centre_eV": -4.8, "lower_mark_eV": -6.9, "upper_mark_eV": -1.9}}, "states_at_the_fermi_level_per_eV_per_atom": 0.34, "mean_states_per_eV_per_atom_in_ranges_from_the_fermi_level": {"−1.5 to 0 eV": 0.67, "−0.3 to 0 eV": 0.38, "0 to 0.3 eV": 0.31, "0 to 1.5 eV": 0.39}, "shares_at_the_fermi_level_percent": {"Os 5d": 59, "P 3p": 20, "Ba 5d": 9, "the rest": 12}, "states_at_the_fermi_level_per_eV_per_atom_of_its_element": {"Ba 5d": 0.15, "Os 5d": 0.5, "P 3p": 0.17}}, "ground_state": {"method": "r²SCAN", "program": "our DFT code", "energy_above_hull_meV_per_atom": 0, "magnetic_order": "none"}, "notes_on_the_results": {"notes": ["Within 1.5 eV of the Fermi level the density of states, per eV and atom and averaged over about 0.1 eV, is highest (1.22) at −0.95 eV. It stays above half of that from −2.18 to −0.73 eV, which reaches beyond those 1.5 eV. Within 1.5 eV of the Fermi level it is lowest (0.22) at the upper end of that range."]}, "run_times": {"this_property": ["Our DFT code, r²SCAN single point with density of states, 2 runs (5 atoms, 9×9×9 k-mesh, 17×17×17 k-mesh for the density of states): 29 to 33 s each on 4 vCPUs (AMD EPYC).", "Of these, the runs added for the analysis of the shells (methods run: r²SCAN) used 2.2 vCPU-minutes.", "Of these, the runs added for the analysis of the Fermi level (methods run: r²SCAN) used 1.9 vCPU-minutes.", "A calculation may also rest on runs that weren't added for it."]}}